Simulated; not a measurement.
{"series": "Crystals in P-6 with 3+3+3+3 Ni, 1+3+3 P and 1+1 X in the primitive cell: Hall coefficients", "what_changes": "the element X, and at times its site or the structure's type", "about": "These values are gathered from the members' own records, and the series may have further members that aren't given here. A pair of members is compared in the methods that have both. The methods disagree on it if two put it in opposite orders, each by more than any stated margin, and it's otherwise too close to tell if one is within that margin. Signs are counted likewise. A percentage is null where the mean size is within the margin. Agreement between methods doesn't show that they're right.", "quantities": [{"quantity": "the mean weak-field Hall coefficient at 295 K, for equal mean free paths, in 1e-10 m³/C", "methods_and_checks": ["Plane-wave PAW DFT, on perfect crystals at zero pressure, some of which may really be disordered, or stable only at another pressure or temperature. The main method is r²SCAN. Every method takes the main one's 0 K lattice. The transport is semiclassical, and the scattering isn't calculated: all states are assumed to have equal paths. The mean is a third of the Hall tensor's trace, and is negative for electrons. Our Hall coefficients missed their lab check, which was fixed beforehand for equal paths. In 15 nonmagnetic compounds at room temperature, two of them silicides and none an aluminide, the main method's differed from the measured ones by a median 59%, with one sign wrong, and 5 of 14 elements' signs were wrong too. For equal times the compounds' differed by 57%, with no sign wrong. With the phonons' own scattering they differed by 39%, with no sign wrong, in the 14 that gave a value. Most of the measurements are of films or were read off figures, and three doubtful ones were left out. Other studies of three of our worst misses, which we looked for only afterwards, differ from those used by up to tenfold and lie nearer to ours, so these figures may overstate our errors up to twofold."], "members": [{"member": "Li2Ni12P7 (P-6)", "note": "In HSE06 the program warned of a possible lower state, with a gap or unpaired spins, though true metals can get that warning too. None was searched for. For a field along at least one axis, the Hall coefficient's sign depends on the scattering. In r²SCAN its ρλ differs 2.1-fold between directions, so a polycrystal's Hall coefficient can lie far from this mean.", "r²SCAN": 1.87, "PBEsol": 1.49, "LAK": 2.17, "HSE06": 2.36}, {"member": "Y2Ni12P7 (P-6)", "note": "In HSE06 the program warned of a possible lower state, with a gap or unpaired spins, though true metals can get that warning too. None was searched for. In r²SCAN its ρλ differs 4.1-fold between directions, so a polycrystal's Hall coefficient can lie far from this mean.", "r²SCAN": 3.77, "PBEsol": 5.02, "LAK": 5.09, "HSE06": 1.93, "r²SCAN with spin–orbit coupling": 4.56}, {"member": "Zr2Ni12P7 (P-6)", "note": "In HSE06 the program warned of a possible lower state, with a gap or unpaired spins, though true metals can get that warning too. None was searched for. The mean Hall coefficient's sign depends on the scattering: r²SCAN's for equal paths is the opposite of that for equal times, and so may be wrong. In r²SCAN its bands' parts of the mean Hall coefficient for equal paths nearly cancel, so unequal scattering could change even its sign. In r²SCAN its ρλ differs 2.6-fold between directions, so a polycrystal's Hall coefficient can lie far from this mean.", "r²SCAN": -2.73, "PBEsol": 1.4, "LAK": -2.43, "HSE06": -3.78, "r²SCAN with spin–orbit coupling": -2.36}, {"member": "Lu2Ni12P7 (P-6)", "note": "In HSE06 the program warned of a possible lower state, with a gap or unpaired spins, though true metals can get that warning too. None was searched for. For a field along at least one axis, the Hall coefficient's sign depends on the scattering. In r²SCAN its bands' parts of the mean Hall coefficient for equal paths nearly cancel, so unequal scattering could change even its sign. In r²SCAN its ρλ differs 4.4-fold between directions, so a polycrystal's Hall coefficient can lie far from this mean.", "r²SCAN": 3.04, "PBEsol": 1.78, "LAK": 4.34, "HSE06": 3.52, "r²SCAN with spin–orbit coupling": 3.6}], "agreement": {"margin": 0.05, "all methods": {"on_each_member's_sign": {"agree": 3, "disagree": 1}, "on_each_pair's_order": {"agree": 4, "disagree": 2}}, "PBEsol against r²SCAN": {"on_each_member's_sign": {"agree": 3, "disagree": 1}, "on_each_pair's_order": {"agree": 6, "disagree": 0}, "mean_difference": 0.935, "mean_absolute_difference_as_percent_of_the_mean_size": 61.5, "mean_absolute_difference_in_changes_between_members_as_percent_of_their_mean_size": 86.1}, "LAK against r²SCAN": {"on_each_member's_sign": {"agree": 4, "disagree": 0}, "on_each_pair's_order": {"agree": 6, "disagree": 0}, "mean_difference": 0.805, "mean_absolute_difference_as_percent_of_the_mean_size": 28.2, "mean_absolute_difference_in_changes_between_members_as_percent_of_their_mean_size": 19.6}, "HSE06 against r²SCAN": {"on_each_member's_sign": {"agree": 4, "disagree": 0}, "on_each_pair's_order": {"agree": 4, "disagree": 2}, "mean_difference": -0.48, "mean_absolute_difference_as_percent_of_the_mean_size": 33.8, "mean_absolute_difference_in_changes_between_members_as_percent_of_their_mean_size": 41.2}, "r²SCAN with spin–orbit coupling against r²SCAN": {"on_each_member's_sign": {"agree": 3, "disagree": 0}, "on_each_pair's_order": {"agree": 3, "disagree": 0}, "mean_difference": 0.573, "mean_absolute_difference_as_percent_of_the_mean_size": 18.0, "mean_absolute_difference_in_changes_between_members_as_percent_of_their_mean_size": 6.5}}}, {"quantity": "the mean weak-field Hall coefficient at 295 K, for equal relaxation times, in 1e-10 m³/C", "methods_and_checks": ["Plane-wave PAW DFT, on perfect crystals at zero pressure, some of which may really be disordered, or stable only at another pressure or temperature. The main method is r²SCAN. Every method takes the main one's 0 K lattice. The transport is semiclassical, and the scattering isn't calculated: all states are assumed to have equal times. The mean is a third of the Hall tensor's trace, and is negative for electrons. Our Hall coefficients missed their lab check, which was fixed beforehand for equal paths. In 15 nonmagnetic compounds at room temperature, two of them silicides and none an aluminide, the main method's differed from the measured ones by a median 59%, with one sign wrong, and 5 of 14 elements' signs were wrong too. For equal times the compounds' differed by 57%, with no sign wrong. With the phonons' own scattering they differed by 39%, with no sign wrong, in the 14 that gave a value. Most of the measurements are of films or were read off figures, and three doubtful ones were left out. Other studies of three of our worst misses, which we looked for only afterwards, differ from those used by up to tenfold and lie nearer to ours, so these figures may overstate our errors up to twofold."], "members": [{"member": "Li2Ni12P7 (P-6)", "note": "In HSE06 the program warned of a possible lower state, with a gap or unpaired spins, though true metals can get that warning too. None was searched for. For a field along at least one axis, the Hall coefficient's sign depends on the scattering. In r²SCAN its ρλ differs 2.1-fold between directions, so a polycrystal's Hall coefficient can lie far from this mean.", "r²SCAN": 3.21, "PBEsol": 2.88, "LAK": 3.5, "HSE06": 2.97}, {"member": "Y2Ni12P7 (P-6)", "note": "In HSE06 the program warned of a possible lower state, with a gap or unpaired spins, though true metals can get that warning too. None was searched for. In r²SCAN its ρλ differs 4.1-fold between directions, so a polycrystal's Hall coefficient can lie far from this mean.", "r²SCAN": 1.59, "PBEsol": 3.79, "LAK": 3.0, "HSE06": -1.69, "r²SCAN with spin–orbit coupling": 2.51}, {"member": "Zr2Ni12P7 (P-6)", "note": "In HSE06 the program warned of a possible lower state, with a gap or unpaired spins, though true metals can get that warning too. None was searched for. The mean Hall coefficient's sign depends on the scattering: r²SCAN's for equal paths is the opposite of that for equal times, and so may be wrong. In r²SCAN its bands' parts of the mean Hall coefficient for equal paths nearly cancel, so unequal scattering could change even its sign. In r²SCAN its ρλ differs 2.6-fold between directions, so a polycrystal's Hall coefficient can lie far from this mean.", "r²SCAN": 1.65, "PBEsol": 4.69, "LAK": 1.82, "HSE06": 0.382, "r²SCAN with spin–orbit coupling": 2.83}, {"member": "Lu2Ni12P7 (P-6)", "note": "In HSE06 the program warned of a possible lower state, with a gap or unpaired spins, though true metals can get that warning too. None was searched for. For a field along at least one axis, the Hall coefficient's sign depends on the scattering. In r²SCAN its bands' parts of the mean Hall coefficient for equal paths nearly cancel, so unequal scattering could change even its sign. In r²SCAN its ρλ differs 4.4-fold between directions, so a polycrystal's Hall coefficient can lie far from this mean.", "r²SCAN": 1.56, "PBEsol": 1.19, "LAK": 3.97, "HSE06": 0.592, "r²SCAN with spin–orbit coupling": 2.38}], "agreement": {"margin": 0.05, "all methods": {"on_each_member's_sign": {"agree": 3, "disagree": 1}, "on_each_pair's_order": {"agree": 0, "disagree": 6}}, "PBEsol against r²SCAN": {"on_each_member's_sign": {"agree": 4, "disagree": 0}, "on_each_pair's_order": {"agree": 3, "disagree": 2, "too_close_to_tell": 1}, "mean_difference": 1.14, "mean_absolute_difference_as_percent_of_the_mean_size": 74.2, "mean_absolute_difference_in_changes_between_members_as_percent_of_their_mean_size": 254.7}, "LAK against r²SCAN": {"on_each_member's_sign": {"agree": 4, "disagree": 0}, "on_each_pair's_order": {"agree": 2, "disagree": 3, "too_close_to_tell": 1}, "mean_difference": 1.07, "mean_absolute_difference_as_percent_of_the_mean_size": 53.4, "mean_absolute_difference_in_changes_between_members_as_percent_of_their_mean_size": 156.5}, "HSE06 against r²SCAN": {"on_each_member's_sign": {"agree": 3, "disagree": 1}, "on_each_pair's_order": {"agree": 4, "disagree": 1, "too_close_to_tell": 1}, "mean_difference": -1.44, "mean_absolute_difference_as_percent_of_the_mean_size": 71.9, "mean_absolute_difference_in_changes_between_members_as_percent_of_their_mean_size": 188.0}, "r²SCAN with spin–orbit coupling against r²SCAN": {"on_each_member's_sign": {"agree": 3, "disagree": 0}, "on_each_pair's_order": {"agree": 2, "disagree": 0, "too_close_to_tell": 1}, "mean_difference": 0.973, "mean_absolute_difference_as_percent_of_the_mean_size": 60.8, "mean_absolute_difference_in_changes_between_members_as_percent_of_their_mean_size": 400.0}}}, {"quantity": "the transverse magnetoresistance at 295 K, in 10 T and for a path of 10 nm, in %", "methods_and_checks": ["Plane-wave PAW DFT, on perfect crystals at zero pressure, some of which may really be disordered, or stable only at another pressure or temperature. The main method is r²SCAN. Every method takes the main one's 0 K lattice. The transport is semiclassical, and the scattering isn't calculated: all states are assumed to have equal paths. It's a mean over three axes at right angles, and has no lab check."], "members": [{"member": "Li2Ni12P7 (P-6)", "note": "In HSE06 the program warned of a possible lower state, with a gap or unpaired spins, though true metals can get that warning too. None was searched for.", "r²SCAN": 2.2, "PBEsol": 2.3, "LAK": 2.2, "HSE06": 1.8}, {"member": "Y2Ni12P7 (P-6)", "note": "In HSE06 the program warned of a possible lower state, with a gap or unpaired spins, though true metals can get that warning too. None was searched for.", "r²SCAN": 2.2, "PBEsol": 2.4, "LAK": 2.3, "HSE06": 1.6, "r²SCAN with spin–orbit coupling": 2.3}, {"member": "Zr2Ni12P7 (P-6)", "note": "In HSE06 the program warned of a possible lower state, with a gap or unpaired spins, though true metals can get that warning too. None was searched for.", "r²SCAN": 2.3, "PBEsol": 2.2, "LAK": 2.2, "HSE06": 2.5, "r²SCAN with spin–orbit coupling": 2.3}, {"member": "Lu2Ni12P7 (P-6)", "note": "In HSE06 the program warned of a possible lower state, with a gap or unpaired spins, though true metals can get that warning too. None was searched for.", "r²SCAN": 2.5, "PBEsol": 2.5, "LAK": 2.4, "HSE06": 1.9, "r²SCAN with spin–orbit coupling": 2.5}], "agreement": {"margin": 0.01, "all methods": {"on_each_member's_sign": {"agree": 4, "disagree": 0}, "on_each_pair's_order": {"agree": 2, "disagree": 4}}, "PBEsol against r²SCAN": {"on_each_member's_sign": {"agree": 4, "disagree": 0}, "on_each_pair's_order": {"agree": 3, "disagree": 2, "too_close_to_tell": 1}, "mean_difference": 0.05, "mean_absolute_difference_as_percent_of_the_mean_size": 4.3, "mean_absolute_difference_in_changes_between_members_as_percent_of_their_mean_size": 100.0}, "LAK against r²SCAN": {"on_each_member's_sign": {"agree": 4, "disagree": 0}, "on_each_pair's_order": {"agree": 3, "disagree": 1, "too_close_to_tell": 2}, "mean_difference": -0.025, "mean_absolute_difference_as_percent_of_the_mean_size": 3.3, "mean_absolute_difference_in_changes_between_members_as_percent_of_their_mean_size": 70.0}, "HSE06 against r²SCAN": {"on_each_member's_sign": {"agree": 4, "disagree": 0}, "on_each_pair's_order": {"agree": 4, "disagree": 1, "too_close_to_tell": 1}, "mean_difference": -0.35, "mean_absolute_difference_as_percent_of_the_mean_size": 19.6, "mean_absolute_difference_in_changes_between_members_as_percent_of_their_mean_size": 260.0}, "r²SCAN with spin–orbit coupling against r²SCAN": {"on_each_member's_sign": {"agree": 3, "disagree": 0}, "on_each_pair's_order": {"agree": 2, "disagree": 0, "too_close_to_tell": 1}, "mean_difference": 0.0333, "mean_absolute_difference_as_percent_of_the_mean_size": 1.4, "mean_absolute_difference_in_changes_between_members_as_percent_of_their_mean_size": 33.3}}}]}